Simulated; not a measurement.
{"formula": "Ag2CdZn3Ga2S8", "space_group": "P1", "property": "point defect", "of": {"defect": "S vacancy", "site": ["S", "1a", 0.3915, 0.0129, 0.0058]}, "method": {"name": "DD-RSH-CAM supercell at one k-point, with the atoms held where r²SCAN left them after a search in PBEsol, and corrected for its size", "program": "VASP 6.6.1, with our DFT code for the band gap and the permittivities, and pydefect 0.10.1 for the correction", "known_error": "Seven anion vacancies' levels were 0.2 eV from measured ones on average."}, "notes": ["Only the nearest neighbours are listed, so longer bonds may be left out.", "The remaining notes are on the crystal's structure and ground state.", "r²SCAN puts Cu's and Ag's filled d levels too high, so such a compound's gap is typically 0.6 to 1.1 eV too narrow, and can close."], "caution": "Some of these results are doubtful; see the notes after them.", "structure": {"cell": {"a": 6.421, "b": 6.683, "c": 7.917, "alpha": 90.15, "beta": 90.03, "gamma": 89.86}, "sites": [["Ag", "1a", 0, 0, 0], ["Ag", "1a", 0.4882, 0.3203, 0.515], ["Cd", "1a", 0.9903, 0.4999, 0.2605], ["Zn", "1a", 0.4889, 0.8412, 0.2557], ["Zn", "1a", 0.4868, 0.833, 0.7584], ["Zn", "1a", 0.9888, 0.4995, 0.7581], ["Ga", "1a", 0.4896, 0.3445, 1.0032], ["Ga", "1a", 0.985, 0.9879, 0.5137], ["S", "1a", 0.3424, 0.9647, 0.5087], ["S", "1a", 0.3532, 0.5067, 0.775], ["S", "1a", 0.3851, 0.5047, 0.2431], ["S", "1a", 0.3915, 0.0129, 0.0058], ["S", "1a", 0.8438, 0.3524, 0.9934], ["S", "1a", 0.8523, 0.8547, 0.2726], ["S", "1a", 0.8528, 0.823, 0.7412], ["S", "1a", 0.8839, 0.3138, 0.5241]], "relaxed_in": "r²SCAN", "starting_structure": "a calculated one from the Materials Project"}, "values": {"host_band_gap_eV": 3.29, "stable_charges": [2, 0, -2], "further_charges_may_be_stable": true, "transition_levels": [{"charges": "+2/0", "above_valence_band_eV": 1.59, "below_conduction_band_eV": 1.7}, {"charges": "0/-2", "above_valence_band_eV": 3.22, "below_conduction_band_eV": 0.06}]}, "ground_state": {"method": "r²SCAN", "program": "our DFT code", "energy_above_hull_meV_per_atom": 8, "magnetic_order": "none"}, "notes_on_the_results": {"notes": ["Charges from +2 to −2 were calculated, in a supercell of 64 atoms whose images lie 12.2 Å apart. There, at one mean-value k-point, away from Γ, VASP relaxed 15 defect structures with PBEsol, and then, with r²SCAN, the best at each charge that the defect held. A relaxation stops, often at its first step in the second functional, once it is predicted to gain under 4 meV more in the first or 8 meV in the second, and that gain is counted. One that runs out of steps may have up to 50 meV left. The size correction (after Kumagai and Oba) uses a static permittivity of 8.6 to 9.0 by axis. Of three sites it is on the one that is lowest at a charge of +2, by 0.00 and 0.12 eV in PBEsol. Its other charges were started only there, and on another site its levels may differ. Of the eight sites that S has, only three were calculated.", "VASP then ran DD-RSH-CAM on five of the defect's structures and on the perfect cell, with the atoms held. Those are the states that were stable in r²SCAN or might become so, and the hybrid hasn't tested any other charge. The valence-band top is the perfect cell's highest level, moved by r²SCAN's step from its k-point to the true top, and the gap of 3.3 eV is DD-RSH-CAM's by our DFT code. DD-RSH-CAM's share of exact exchange falls from 100% at short range to 17% at long range, which is the inverse of the crystal's electronic permittivity, and is half way between at 0.4 Å.", "As the Fermi level rises through the gap, the defect's charge seems to go from +2 to 0, then −2. (+2/0) lies 1.59 eV above the valence-band top and 1.70 eV below the conduction-band bottom. It takes more than one electron at once (negative U), and there the charge +1 lies 0.37 eV higher. (0/−2) lies 3.22 eV above the valence-band top and 0.06 eV below the conduction-band bottom. It takes more than one electron at once, but there the charge −1 lies 0.01 eV higher, so near that a negative U isn't shown.", "Counting from the valence-band top, the study from r²SCAN's energies, in HSE06's gap of 2.7 eV, has (+2/0) at 1.09 eV; (0/−1) at 2.64 eV. That puts (+2/0) 1.57 eV and (0/−1) 0.02 eV below HSE06's conduction-band bottom.", "At a charge of +2, its nearest Ga (at first 2.31 Å away) moves about 0.65 Å outwards, its 2 nearest Zn (at first 2.37 Å away) move about 0.8 Å outwards, and its nearest Ag (at first 2.52 Å away) moves about 0.6 Å outwards. At a charge of 0, one Ag atom nearby moves 1.2 Å towards the site, and then has 1 Ga at 2.56 Å, 1 Zn at 2.69 Å and 2 S at 2.70 to 2.81 Å. At a charge of −2, one Ag atom nearby moves 1.2 Å towards the site, and then has 1 Ga at 2.57 Å, 2 Zn at 2.65 to 2.67 Å and 2 S at 2.91 to 3.09 Å.", "That near the conduction-band bottom, and at so high a charge, (0/−2) may not lie in the gap at all, given the error of the correction for the cell's size.", "The study in r²SCAN has these doubts, which the hybrid hasn't tested. A separate search, for the crystal's doping limits, found this defect lower, with a formation energy at the valence-band top of 4.42 eV at a charge of −1 and 7.08 eV at −2, though perhaps on another site. So a stable charge or a level may be missing or wrong here."]}, "run_times": {"this_property": ["Our DFT code, r²SCAN DFPT permittivity and Born charges with their ground state (16 atoms, 48 k-points, further k-points of its own for the field's response): 2.2 min on 16 vCPUs (AMD EPYC).", "Our DFT code, RPA@r²SCAN dielectric matrix at one q-point with its ground state (16 atoms, 2 k-points, 1,417 empty bands, 150 eV screening cutoff): 36 s on 16 vCPUs (AMD EPYC).", "Our DFT code, DD-RSH-CAM single point (16 atoms, 36 k-points): 5.8 min on 16 vCPUs (AMD EPYC).", "Our DFT code, DD-RSH-CAM's screened stand-in single point with band energies (16 atoms, 36 k-points, bands at 1 k-point): 8.6 min on 16 vCPUs (AMD EPYC).", "Our DFT code, r²SCAN single point (16 atoms, 36 k-points): 23 s on 4 vCPUs (AMD EPYC).", "Our DFT code, HSE06 single point with band energies (16 atoms, 36 k-points, bands at 1 k-point): 5.1 min on 16 vCPUs (AMD EPYC).", "Our DFT code, r²SCAN single point with band energies (16 atoms, 60 k-points, bands at 4 k-points): 17 s on 16 vCPUs (AMD EPYC).", "Our DFT code, r²SCAN DFPT Γ-point phonons, permittivity and Born charges with their ground state (16 atoms, 48 k-points, further k-points of its own for the field's response): 3.4 min on 16 vCPUs (AMD EPYC).", "pydefect, finite-size charge corrections, 20 runs: 2 to 3 s each on 4 vCPUs, summing to 48 s.", "Its runs, timed or not, include those on the perfect crystal, and the semilocal search for the defect's structures."]}}